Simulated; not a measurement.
{"formula": "Ir3Pt", "space_group": "P4/mmm", "property": "optical response and colour of a metal", "method": {"name": "r²SCAN", "program": "dft", "known_error": "In our tests on 21 metals, its reflectance near 633 nm missed the measured one by 4 percentage points in the median, but by 19 to 28 in copper, TiN and AuAl₂, and in an earlier test by 38 in VN."}, "notes": ["The spectrum is that of independent particles, without local fields or spin–orbit coupling. The free electrons' damping isn't calculated, but taken as 0.1 eV. The transitions between bands are smeared by 0.1 eV, and their lifetimes, which would smooth peaks and dips, are left out.", "A reflectance is a flat surface's at normal incidence, and the colour is that of its mirror reflection in daylight. They and ε are means over polarisations. The film is free-standing and has that mean ε, and the sunlight is AM1.5G. The sphere is far smaller than the wavelength, and a value for a range is a mean over photon energy.", "The lowest plasmon is taken as the first energy at which ε₁ rises through zero with an ε₂ under 2, or under 5 if that zero is sharp."], "structure": {"cell": {"a": 2.73, "c": 7.77}, "sites": [["Ir", "1a", 0, 0, 0], ["Ir", "2h", 0.5, 0.5, 0.2412], ["Pt", "1b", 0, 0, 0.5]], "relaxed_in": "r²SCAN", "starting_structure": "a calculated one from the Alexandria database"}, "values": {"unscreened_plasma_energy_of_free_electrons_eV": 8.12, "least_unscreened_plasma_energy_over_polarisations_eV": 7.33, "polarisation_of_plasmon_and_onset": "across c", "lowest_plasmon_eV": null, "interband_onset_eV": null, "reflectance_percent": {"450 nm": 75, "550 nm": 76, "633 nm": 77, "650 nm": 78}, "permittivity_at_633_nm": {"ε1": -25, "ε2": 31}, "interband_ε2": {"0.5 eV": 193, "0.75 eV": 141, "1 eV": 71, "1.25 eV": 48, "1.5 eV": 37, "2 eV": 30, "3 eV": 16, "5 eV": 5.9}, "plasmonic_quality_−ε1/ε2_at_633_nm": 0.82, "colour_CIELAB": {"L*": 90, "a*": 0, "b*": 1, "C*": 1}, "sunlight_absorbed_by_an_opaque_piece_percent": 19, "daylight_through_a_10_nm_film_percent": 10, "width_of_hyperbolic_range_eV": 0.0, "absorption_of_a_small_sphere_in_water_um2_per_um3": {"400 to 700 nm": 7.4, "700 to 1350 nm": 1.6}, "mean_interband_ε2_from_800_to_2500_nm": 89}, "ground_state": {"method": "r²SCAN", "program": "dft", "energy_above_hull_meV_per_atom": 40, "magnetic_order": "none"}, "notes_on_the_results": {"notes": ["The free electrons' plasma energy is 8.12 eV (8.5 across c and 7.3 along c). The plasmon is given for light polarised across c, where the crystal conducts best. That polarisation's ε₁ first rises through zero at 7.61 eV, but with an ε₂ of 3.1 that is too damped to count as a plasmon. With such a loss a zero counts only if its width is under a fifth of its energy, and this one's width is 2.65 eV. That polarisation has no plasmon up to 24 eV.", "For light polarised across c, the ε₂ of the transitions between bands is already over 1 at 0.3 eV, the lowest energy that is looked at, so no onset is given.", "The absorption of a small sphere of it in water has no strong, clear peak between 0.5 and 5 eV, but rises to 57 μm² per μm³ by 5 eV. The sphere's plasmon needs ε₁ near −3.5 and a small ε₂."]}, "run_times": {"this_property": ["r²SCAN single point with independent-particle optics (4 atoms, 968 k-points, 484-point k-mesh for the optics, 76 bands, k·p interpolation between the k-points): 64 s on 4 vCPUs (AMD EPYC)."]}}